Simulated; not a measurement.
{"formula": "CaMnCoP2", "space_group": "I-4m2", "property": "magnetic ordering temperature, exchange couplings and magnons", "method": {"name": "r²SCAN linear response, with a classical Monte Carlo", "program": "The DFT code and UppASD 6.0.2"}, "notes": ["The spins are turned slightly, with all the electrons free to relax, and the energy is mapped on E = −Σ J e·e over pairs of unit vectors, so a positive J favours parallel spins.", "The Curie–Weiss temperature is much rougher than an ordering temperature, and can have the wrong sign where couplings compete.", "A coupling's neighbours are the number of such pairs that an atom of its first site has, on average.", "The remaining notes are on the crystal's structure and ground state.", "r²SCAN puts the magnetic metals Cr, Fe and Co too low in energy beside many of their compounds, so one that has been made can seem unstable, most of all where that element is among its competing phases.", "r²SCAN can give a metal moments that are too large, or that the real one lacks, and can choose the wrong order."], "caution": "Some of these results are doubtful; see the notes after them.", "values": {"curie_temperature_K": 559, "mean_field_temperature_K": 1070, "curie_weiss_temperature_K": -1320, "model_keeps_the_order": true, "magnon_bandwidth_meV": 560, "spin_wave_stiffness_meV_Å2": 521, "exchange_stiffness_pJ_per_m": 4.8, "mean_spins_with_what_they_induce_μB": {"Mn": 2.95, "Co": 1.09}, "chief_couplings": [{"pair": "Mn–Co", "distance_Å": 2.67, "neighbours": 4, "spins": "opposed", "J_meV": -81.9}, {"pair": "Mn–Co", "distance_Å": 5.64, "neighbours": 2, "spins": "opposed", "J_meV": -7.8}, {"pair": "Mn–Co", "distance_Å": 5.98, "neighbours": 8, "spins": "opposed", "J_meV": -3.3}, {"pair": "Mn–Mn", "distance_Å": 3.78, "neighbours": 4, "spins": "parallel", "J_meV": -9.2}, {"pair": "Mn–Mn", "distance_Å": 5.35, "neighbours": 4, "spins": "parallel", "J_meV": -23.6}, {"pair": "Co–Co", "distance_Å": 3.78, "neighbours": 4, "spins": "parallel", "J_meV": -6.2}, {"pair": "Co–Co", "distance_Å": 5.35, "neighbours": 4, "spins": "parallel", "J_meV": -12.8}]}, "structure": {"cell": {"a": 3.782, "c": 11.282}, "sites": [["Ca", "2a", 0, 0, 0], ["Mn", "2c", 0, 0.5, 0.25], ["Co", "2d", 0, 0.5, 0.75], ["P", "4e", 0, 0, 0.362]], "relaxed_in": "r²SCAN", "starting_structure": "a calculated one from the Open Quantum Materials Database"}, "ground_state": {"method": "r²SCAN", "program": "dft", "energy_above_hull_meV_per_atom": 99, "magnetic_order": "ferrimagnetic"}, "notes_on_the_results": {"notes": ["In this calculation it is a metal.", "All of one atom's couplings add up to: Mn +272, Co +280 meV. In such a sum each counts as positive where it favours this order. The model fades them out between 12 and 24 Å, and each sum is of the faded ones, though the chief couplings are given whole. In the model, parallel spins lie 372 meV per spin above this order, with the structure held.", "In the model this order is stable against every small turn, so no spiral, canting or other order lies lower.", "Pairs with the small moments of Co carry 82% of the couplings. Such moments change their size as they turn, which the model leaves out, so the temperatures are rough. Couplings that oppose this order cancel 34% of those that favour it. The Monte Carlo's figure is sensitive to errors in that share. In a ferrimagnet the Curie–Weiss temperature describes only the susceptibility far above the transition, and says little about the transition itself.", "The magnons are from linear spin-wave theory without anisotropy. The higher magnons would be broadened by the electrons' spin flips.", "The response is on a k-mesh of 1,125 points, with a smearing of 0.1 eV.", "A metal's distant couplings converge slowly. In our test on 142 metals of up to 16 atoms, by the force theorem, a k-mesh 1.5 times as fine, with the couplings faded out by 36 Å, changed the mean-field temperature by a median 1%. It changed those stiffnesses and magnon speeds that we would give as values by a median 3%, and one in ten by over 14%, and it reversed the order's stability against small turns in 9 of the metals."]}, "run_times": {"this_property": ["r²SCAN single point (5 atoms, 200 k-points, spin-polarised, light settings): 8 s on 4 vCPUs (AMD EPYC).", "r²SCAN single point with exchange couplings (5 atoms, 1,125 k-points, spin-polarised): 13 min on 4 vCPUs (Intel Xeon).", "UppASD, classical Heisenberg Monte Carlo temperature scan with the model's ground state and spin waves (2 spins and 1,432 couplings per cell, supercells of some thousands of spins): 5.0 min on 4 vCPUs (AMD EPYC).", "Together these used 74 vCPU-minutes."]}}